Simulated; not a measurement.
{"formula": "C30H22N2O2S4", "space_group": "P-1", "property": "relaxed structure and formation energy", "method": {"name": "r²SCAN+rVV10", "program": "dft", "known_error": "On molecular and organic crystals with hydrogen in our tests, none with a Hubbard U, it put 14 formation energies 0.1 eV per atom below their measured enthalpies, and made volumes 5% too small, on average. Its competing phases and elements may have used any of our builds. Put on one zero, their energies agreed within 0.13 meV per atom in nine of ten, but about one magnetic run in fifty ended in another state."}, "notes": ["The hull is built from a list of measured and predicted phases of these elements, in the same method. Most of those were relaxed by a learned potential and then loosely by DFT, which in a few left the potential's cell as it was.", "The formation energy leaves out zero-point energy, which matters with so much hydrogen.", "The cohesive energy is relative to free atoms, and not to free molecules.", "An organic compound can lie far above the hull and still keep, since its bonds change only over high barriers.", "The groups are judged by their atoms' distances, and leave out bonds to metals.", "A label such as C1 counts that element's sites, in the structure's order.", "The formation energy is relative to graphite, H₂ molecules, O₂ molecules, N₂ molecules and orthorhombic S₈.", "Our list of phases has no other structure of this formula, so none was compared."], "caution": "Some of these results are doubtful; see the notes after them.", "structure": {"cell": {"a": 7.54, "b": 8.086, "c": 10.093, "alpha": 87.49, "beta": 82.96, "gamma": 90.69}, "sites": [["C", "2i", 0.002, 0.467, 0.4382], ["C", "2i", 0.0205, 0.9279, 0.3725], ["C", "2i", 0.0417, 0.8558, 0.245], ["C", "2i", 0.0423, 0.6314, 0.7883], ["C", "2i", 0.095, 0.1284, 0.8385], ["C", "2i", 0.1394, 0.9864, 0.5861], ["C", "2i", 0.1611, 0.9151, 0.4545], ["C", "2i", 0.1541, 0.38, 0.3728], ["C", "2i", 0.2002, 0.7719, 0.202], ["C", "2i", 0.2475, 0.2295, 0.166], ["C", "2i", 0.2455, 0.0408, 0.7986], ["C", "2i", 0.2677, 0.9703, 0.6735], ["C", "2i", 0.3167, 0.8362, 0.4056], ["C", "2i", 0.3359, 0.764, 0.2814], ["C", "2i", 0.371, 0.3414, 0.0703], ["H", "2i", 0.0747, 0.1856, 0.9341], ["H", "2i", 0.212, 0.7169, 0.1052], ["H", "2i", 0.1678, 0.1473, 0.1133], ["H", "2i", 0.295, 0.4168, 0.0055], ["H", "2i", 0.3215, 0.1543, 0.232], ["H", "2i", 0.3488, 0.0248, 0.8639], ["H", "2i", 0.3875, 0.9007, 0.6464], ["H", "2i", 0.4276, 0.8301, 0.4639], ["H", "2i", 0.4593, 0.7018, 0.2492], ["H", "2i", 0.4491, 0.4226, 0.1254], ["H", "2i", 0.4644, 0.2666, 0.0079], ["O", "2i", 0.0905, 0.6611, 0.895], ["N", "2i", 0.1205, 0.3246, 0.2521], ["S", "2i", 0.1724, 0.5241, 0.6605], ["S", "2i", 0.3448, 0.3527, 0.4346]], "relaxed_in": "r²SCAN+rVV10", "before_relaxation": {"source": "a measured one from the Crystallography Open Database", "space_group": "P-1", "cell": {"a": 7.699, "b": 8.464, "c": 10.046, "alpha": 85.13, "beta": 83.78, "gamma": 89.63}, "sites": [["C", "2i", 0.0053, 0.4685, 0.44], ["C", "2i", 0.0117, 0.9356, 0.3715], ["C", "2i", 0.0242, 0.8714, 0.2444], ["C", "2i", 0.0333, 0.6279, 0.7848], ["C", "2i", 0.1168, 0.106, 0.8346], ["C", "2i", 0.1419, 0.9816, 0.5828], ["C", "2i", 0.1544, 0.9162, 0.4512], ["C", "2i", 0.1565, 0.3856, 0.3792], ["C", "2i", 0.1756, 0.79, 0.1989], ["C", "2i", 0.2532, 0.239, 0.1779], ["C", "2i", 0.2614, 0.0257, 0.7897], ["C", "2i", 0.2749, 0.9628, 0.6658], ["C", "2i", 0.3006, 0.836, 0.3994], ["C", "2i", 0.3106, 0.773, 0.2747], ["C", "2i", 0.3743, 0.3437, 0.0819], ["H", "2i", 0.1103, 0.1467, 0.9182], ["H", "2i", 0.1831, 0.7473, 0.1162], ["H", "2i", 0.1903, 0.1696, 0.1277], ["H", "2i", 0.3079, 0.4055, 0.0209], ["H", "2i", 0.321, 0.1733, 0.2369], ["H", "2i", 0.3531, 0.0125, 0.8427], ["H", "2i", 0.3748, 0.907, 0.6379], ["H", "2i", 0.3953, 0.8236, 0.4495], ["H", "2i", 0.4106, 0.7192, 0.2435], ["H", "2i", 0.4358, 0.4133, 0.1314], ["H", "2i", 0.4566, 0.2793, 0.0322], ["O", "2i", 0.0795, 0.6596, 0.8906], ["N", "2i", 0.1279, 0.3323, 0.2589], ["S", "2i", 0.1627, 0.524, 0.6656], ["S", "2i", 0.3408, 0.3583, 0.4464]]}}, "values": {"formation_energy_eV_per_atom": -0.065, "energy_above_hull_meV_per_atom": 168, "cohesive_energy_eV_per_atom": 5.24, "band_gap_eV": 0.77, "gap_is_direct": false, "least_direct_gap_eV": 0.78, "density_g_per_cm3": 1.55, "volume_Å3_per_atom": 10.17, "magnetic_order": "none", "covalent_groups_of_non_metals_per_formula_unit": {"C10H10N2O2S4": 1, "C20H12": 1}, "dimensions_of_bonding": 0, "is_polar": false, "nearest_neighbours_Å": {"C–H": 1.08, "C–O": 1.21, "C–C": 1.37, "C–N": 1.37, "C–S": 1.65}, "neighbours": {"C1": "2 C at 1.38 and 1.46 Å (124° apart) and 1 S at 1.74 Å", "C2, C3, C6 and C7": "3 C at 1.39 to 1.46 Å", "C4": "1 O at 1.21 Å, 1 N at 1.39 Å (O–C–N 125°) and 1 S at 1.79 Å", "C5, C9, C11, C12, C13 and C14": "1 H at 1.08 to 1.09 Å and 2 C at 1.37 to 1.41 Å (C–C–C 120 to 122°)", "C8": "1 N at 1.37 Å, 1 C at 1.46 Å (N–C–C 112°) and 1 S at 1.65 Å", "C10": "2 H at 1.09 Å (108° apart), 1 N at 1.46 Å and 1 C at 1.52 Å (N–C–C 112°)", "C15": "3 H at 1.09 Å and 1 C at 1.52 Å", "H1, H2, H3, H4, H5, H6, H7, H8, H9, H10 and H11": "1 C at 1.08 to 1.09 Å", "O": "1 C at 1.21 Å", "N": "3 C (1 at 1.37, 1 at 1.39 and 1 at 1.46 Å)", "S1": "2 C at 1.74 and 1.79 Å (91° apart)", "S2": "1 C at 1.65 Å"}, "lowest_mixture_of_other_formulas": [{"formula": "C", "share_of_atoms": 0.458}, {"formula": "CH4", "space_group": "I-43m", "share_of_atoms": 0.208, "formation_energy_eV_per_atom": -0.258, "structure_is_from": "the Materials Project"}, {"formula": "(NH4)2S5", "space_group": "P2_1/c", "share_of_atoms": 0.188, "formation_energy_eV_per_atom": -0.3, "structure_is_from": "the Materials Project"}, {"formula": "H2O", "space_group": "R-3", "share_of_atoms": 0.1, "formation_energy_eV_per_atom": -1.067, "structure_is_from": "the Materials Project"}, {"formula": "(NH4)2S", "space_group": "Fm-3m", "share_of_atoms": 0.046, "formation_energy_eV_per_atom": -0.377, "structure_is_from": "OQMD"}], "energy_above_that_mixture_meV_per_atom": 168}, "measured": ["Measured at 298 K: a = 7.699 Å, b = 8.464 Å, c = 10.046 Å, α = 85.13°, β = 83.78° and γ = 89.63° (Fan et al., CrystEngComm, 2019; COD 7233014). The relaxed volume is 5.9% smaller. In the measured cell, the relaxed fractional coordinates put every atom but H within 0.26 Å of its measured place, and every H within 0.46 Å. A measured place of H is often rough, above all where it was found with X-rays, which hardly see H and put it too near the atom that it is bonded to."], "notes_on_the_results": {"notes": ["DFT reaches this structure both by itself and after a learned potential has taken the relaxation's first steps. No distortion of lower symmetry was looked for, except any that an order of spins or orbitals brings, so the crystal may be unstable against one.", "Its volume ends 6% smaller than in the measured structure from which it began. The calculation leaves out thermal and zero-point expansion.", "The strongest bonds, judged by their lengths, form separate C₂₀H₁₂ and C₁₀H₁₀O₂N₂S₄ groups, and the shortest contact between those is H–H at 2.03 Å. Between atoms other than H it is C–C at 3.30 Å.", "No moments survive from a start with parallel spins.", "The band gap is indirect, from the zone-boundary point k = (0.5, 0, 0) to the zone-boundary point k = (0, 0, 0.5). The least direct gap lies at the zone-boundary point k = (0.5, 0, 0). Here k is in the reciprocal axes of the conventional cell.", "In our tests on crystals of molecules, so narrow a gap in r²SCAN+rVV10 was typically 25 to 40% narrower than HSE06's, which may itself be too narrow."]}, "run_times": {"relaxation_and_ground_state": ["The learned potential PET-MAD, first guess at the structure, which DFT may not use (60 atoms): 45 s on 4 vCPUs (AMD EPYC).", "r²SCAN+rVV10 single point, 2 runs (60 atoms, 18 k-points, spin-polarised): 13 to 17 s each on 16 vCPUs (Intel Xeon).", "r²SCAN+rVV10 relaxation, 5 runs (60 atoms): from 20 s (36 k-points, 2 steps) to 77 s (36 k-points, 16 steps) on 16 vCPUs (Intel Xeon), summing to 3.0 min.", "r²SCAN+rVV10 single point with band energies, 3 runs (60 atoms, 40 k-points): from 26 s (bands at 31 k-points) to 44 s (bands at 145 k-points) on 16 vCPUs (Intel Xeon), summing to 96 s.", "Together these used 84 vCPU-minutes."]}}